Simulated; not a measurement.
{"material": "NbNi₃ on O-terminated diamond(111)", "family": "contacts to diamond", "design": {"semiconductor": "diamond", "face": "(111)", "contact": "NbNi3", "termination": "O"}, "name": "NbNi₃ on O-terminated diamond(111)", "semiconductor": "diamond", "semiconductor_face": "(111)", "contact": "NbNi3", "contact_structure": "relaxed from COD 1522733", "contact_space_group": "Pmmn", "spin": "none, so any magnetic order is left out", "terminating_element": "O", "segregated_element": null, "method": "Periodic cells of alternating semiconductor and contact, each with two interfaces and its own orientation of the contact, which takes the strain. The learned potential PET-MAD chose each cell's endings and arrangement. Our DFT code then relaxed all but the semiconductor's middle in r²SCAN (PAW, 480 eV). A barrier joins r²SCAN's Fermi level to the bulk's HSE06 band edges through the electrostatic potential in that middle, with spin–orbit coupling in the valence edge. It and the interface energy are means of the cell's two interfaces. The interface energy is against the bulk semiconductor and the strained contact, whose strain energy is the learned potential's, at the chemical potentials given, which are in the middle of any range that is left free, and against the pure element for any added atoms. That with no reservoir has each cell at the potentials that favour it least, of those that the two crystals allow. A relaxation has settled once its forces are under 0.12 eV/Å and the next step promises under 0.03 eV, or once they are under 0.35 eV/Å and two steps have gained under 0.03 eV.", "check_against_measurements": {"summary": "This method failed its comparison with measurements on such contacts. Against published hole barriers of 38 contacts on bare or terminated diamond, it was 0.62 eV off (root mean square), and 0.31 eV too high on average. The difference between two contacts or terminations was 0.66 eV off, which ties with the 0.67 eV of predicting none. Compounds and interface energies are unchecked. That comparison came before terminated faces were made to keep their order, and a rerun of most of those cases was no better. The calculated gap is 5.30 eV, against a measured 5.47 (as quoted by Baumann and Nemanich, Journal of Applied Physics 83, 2072, 1998). So these values are this method's, and aren't known to be a real contact's.", "properties": {}}, "notes": ["with one cell, the barrier is that of the arrangement found, and another search could give a different one", "the interface energy includes the added atoms' binding, against their own gas or crystal, so it can be negative", "every interface is clean and at 0 K; the search lets the outer 3 to 4 Å of each crystal mix, which for a reactive metal can take up most or all of the contact, as that may be only 11 Å thick", "the search is short and can miss the lowest arrangement, and the barriers have no image lowering or band bending", "the k-mesh is shifted to leave out the zone's centre, so states at a band's very edge aren't sampled; a negative barrier means that the Fermi level lies in the band, and its size is rough", "VASP supplied the band edges' small steps from the k-mesh to the true extrema, and the spin–orbit shift", "each face has one terminating atom for each of its outer atoms, and the search favoured arrangements that keep that layer on it under the contact"], "electron_barrier_eV": 3.42, "hole_barrier_eV": 1.87, "hse06_band_gap_eV": 5.3, "interface_energy_J_per_m2": -3.99, "interface_energy_with_no_reservoir_J_per_m2": -3.58, "values_are": "means over the cells", "cells_without_a_result": 0, "barrier_standard_error_eV": 0.52, "barrier_standard_error_is": "from the 0.52 eV by which such a contact's cells usually scatter", "chemical_potentials_against_the_elements_eV": {"C": 0.0, "Nb": -0.56, "Ni": -0.19}, "cells": [{"contact_face": "(001)", "contact_strains_percent": [3.5, -0.6], "area_angstrom2": 22.0, "formula": "C80Nb8Ni18O8", "electron_barrier_eV": 3.42, "hole_barrier_eV": 1.87, "interface_energy_J_per_m2": -3.99, "k_mesh": [6, 6, 1], "largest_force_eV_per_angstrom": 0.318, "relaxation_settled": true, "thickest_mixed_layer_angstrom": 0.0, "contact_atoms": 26, "contact_atoms_over_3.6_angstrom_from_the_semiconductors": 22, "structure_from_the_learned_potential": {"lattice_angstrom": [[0.0, 4.361, 0.0], [-5.035, 0.0, 0.0], [-1.266, 0.709, 38.418]], "species": ["Ni", "Ni", "Ni", "Nb", "Nb", "O", "O", "O", "O", "C", "C", "C", "C", "C", "C", "C", "C", "C", "C", "C", "C", "C", "C", "C", "C", "C", "C", "C", "C", "C", "C", "C", "C", "C", "C", "C", "C", "C", "C", "C", "C", "C", "C", "C", "C", "C", "C", "C", "C", "C", "C", "C", "C", "C", "C", "C", "C", "C", "C", "C", "C", "C", "C", "C", "C", "C", "C", "C", "C", "C", "C", "C", "C", "C", "C", "C", "C", "C", "C", "C", "C", "C", "C", "C", "C", "C", "C", "C", "C", "O", "O", "O", "O", "Nb", "Nb", "Ni", "Ni", "Ni", "Ni", "Ni", "Ni", "Nb", "Nb", "Ni", "Ni", "Ni", "Ni", "Ni", "Ni", "Nb", "Nb", "Ni", "Ni", "Ni"], "cartesian_positions_angstrom": [[-2.624, 3.29, -15.1], [-4.92, 3.292, -15.098], [-1.256, 1.23, -14.554], [-3.773, 1.029, -13.5], [-1.254, 3.422, -13.161], [-3.771, 2.188, -11.957], [-4.999, 0.023, -11.956], [-2.547, 0.024, -11.957], [-1.254, 2.134, -11.825], [-3.774, 2.168, -10.554], [0.011, 0.006, -10.534], [-2.53, 0.006, -10.535], [-1.259, 2.171, -10.468], [-3.778, 0.726, -10.018], [-2.527, 2.906, -10.007], [-5.023, 2.903, -10.01], [-1.259, 0.72, -10.0], [-3.77, 0.732, -8.473], [-5.026, 2.903, -8.463], [-2.521, 2.907, -8.462], [-1.26, 0.715, -8.468], [0.002, 1.439, -7.952], [-2.515, 1.448, -7.951], [-1.255, 3.633, -7.945], [-3.774, 3.641, -7.948], [-1.262, 3.628, -6.41], [-5.034, 1.454, -6.41], [-2.517, 1.448, -6.414], [-3.772, 3.635, -6.411], [-0.001, 4.357, -5.902], [-2.514, 4.358, -5.897], [-1.263, 2.178, -5.902], [-3.771, 2.179, -5.901], [-2.512, -0.002, -4.357], [-5.037, -0.001, -4.355], [-1.256, 2.179, -4.362], [-3.776, 2.178, -4.359], [-3.773, 0.722, -3.853], [0.002, 2.904, -3.846], [-1.258, 0.728, -3.848], [-2.515, 2.905, -3.849], [-3.777, 0.727, -2.313], [0.0, 2.907, -2.313], [-1.259, 0.727, -2.313], [-2.518, 2.907, -2.313], [-2.518, 1.454, -1.799], [-3.777, 3.634, -1.799], [0.0, 1.454, -1.799], [-1.259, 3.634, -1.799], [-2.518, 1.454, -0.257], [-3.777, 3.634, -0.257], [0.0, 1.454, -0.257], [-1.259, 3.634, -0.257], [-1.259, 2.18, 0.257], [-2.518, 4.361, 0.257], [-3.777, 2.18, 0.257], [0.0, 4.361, 0.257], [-1.259, 2.18, 1.799], [-2.518, 4.361, 1.799], [-3.777, 2.18, 1.799], [0.0, 4.361, 1.799], [0.0, 2.907, 2.313], [-1.259, 0.727, 2.313], [-2.518, 2.907, 2.313], [-3.777, 0.727, 2.313], [0.003, 2.91, 3.849], [-1.262, 0.73, 3.845], [-2.519, 2.91, 3.851], [-3.778, 0.732, 3.849], [-2.518, 1.454, 4.358], [-3.776, 3.639, 4.361], [-1.258, 3.638, 4.357], [-0.004, 1.457, 4.358], [-2.527, 1.462, 5.899], [-1.265, 3.636, 5.904], [-3.779, 3.643, 5.904], [-5.038, 1.463, 5.901], [-3.776, 2.187, 6.417], [-1.27, 2.178, 6.416], [-2.521, 4.368, 6.416], [-0.006, 0.015, 6.411], [-3.769, 2.188, 7.954], [-5.038, 4.37, 7.942], [-1.269, 2.187, 7.956], [-2.521, 4.374, 7.964], [-5.036, 2.918, 8.413], [-3.774, 0.731, 8.482], [-1.267, 0.728, 8.482], [-2.519, 2.925, 8.493], [-0.003, 2.962, 9.768], [-2.521, 2.894, 9.897], [-3.746, 0.706, 9.902], [-1.292, 0.71, 9.902], [-5.035, 1.674, 11.101], [-2.518, 4.061, 11.437], [-5.038, 3.856, 12.497], [-3.664, 1.798, 13.04], [-1.369, 1.792, 13.044], [-3.723, 3.994, 14.436], [-1.326, 3.99, 14.434], [-2.523, 1.811, 15.226], [-0.005, 1.808, 15.234], [-2.523, 3.988, 16.651], [-5.041, 3.989, 16.724], [-3.785, 1.809, 17.466], [-1.259, 1.808, 17.467], [-3.778, 3.99, 18.894], [-1.268, 3.99, 18.895], [-2.524, 1.809, 19.636], [-0.006, 1.81, 19.716], [-2.522, 3.986, 21.128], [-5.04, 3.988, 21.138], [-3.843, 1.802, 21.926], [-1.202, 1.803, 21.926]]}, "structure_relaxed_in_r2scan": {"lattice_angstrom": [[0.0, 4.361, 0.0], [-5.035, 0.0, 0.0], [-1.27, 0.736, 38.453]], "species": ["Ni", "Ni", "Ni", "Nb", "Nb", "O", "O", "O", "O", "C", "C", "C", "C", "C", "C", "C", "C", "C", "C", "C", "C", "C", "C", "C", "C", "C", "C", "C", "C", "C", "C", "C", "C", "C", "C", "C", "C", "C", "C", "C", "C", "C", "C", "C", "C", "C", "C", "C", "C", "C", "C", "C", "C", "C", "C", "C", "C", "C", "C", "C", "C", "C", "C", "C", "C", "C", "C", "C", "C", "C", "C", "C", "C", "C", "C", "C", "C", "C", "C", "C", "C", "C", "C", "C", "C", "C", "C", "C", "C", "O", "O", "O", "O", "Nb", "Nb", "Ni", "Ni", "Ni", "Ni", "Ni", "Ni", "Nb", "Nb", "Ni", "Ni", "Ni", "Ni", "Ni", "Ni", "Nb", "Nb", "Ni", "Ni", "Ni"], "cartesian_positions_angstrom": [[-2.626, 3.268, -15.114], [-4.914, 3.269, -15.114], [-1.253, 1.214, -14.596], [-3.771, 1.025, -13.502], [-1.253, 3.429, -13.176], [-3.772, 2.196, -11.962], [-5.003, 0.03, -11.968], [-2.544, 0.021, -11.97], [-1.252, 2.12, -11.842], [-3.774, 2.17, -10.576], [0.012, 0.007, -10.556], [-2.526, 0.01, -10.559], [-1.257, 2.181, -10.489], [-3.774, 0.731, -10.034], [-2.528, 2.911, -10.024], [-5.022, 2.909, -10.024], [-1.258, 0.724, -10.015], [-3.776, 0.725, -8.485], [-5.03, 2.911, -8.481], [-2.525, 2.918, -8.479], [-1.258, 0.722, -8.474], [0.005, 1.456, -7.964], [-2.521, 1.458, -7.964], [-1.256, 3.632, -7.964], [-3.781, 3.637, -7.963], [-1.263, 3.633, -6.422], [-5.039, 1.454, -6.421], [-2.524, 1.458, -6.418], [-3.781, 3.637, -6.426], [-0.003, 4.362, -5.907], [-2.523, 4.363, -5.908], [-1.261, 2.18, -5.906], [-3.783, 2.185, -5.909], [-2.519, 0.001, -4.37], [-5.036, -0.002, -4.37], [-1.261, 2.184, -4.364], [-3.777, 2.18, -4.369], [-3.779, 0.726, -3.855], [0.001, 2.908, -3.854], [-1.259, 0.726, -3.857], [-2.521, 2.91, -3.854], [-3.777, 0.727, -2.313], [0.0, 2.907, -2.313], [-1.259, 0.727, -2.313], [-2.518, 2.907, -2.313], [-2.518, 1.454, -1.799], [-3.777, 3.634, -1.799], [0.0, 1.454, -1.799], [-1.259, 3.634, -1.799], [-2.518, 1.454, -0.257], [-3.777, 3.634, -0.257], [0.0, 1.454, -0.257], [-1.259, 3.634, -0.257], [-1.259, 2.18, 0.257], [-2.518, 4.361, 0.257], [-3.777, 2.18, 0.257], [0.0, 4.361, 0.257], [-1.259, 2.18, 1.799], [-2.518, 4.361, 1.799], [-3.777, 2.18, 1.799], [0.0, 4.361, 1.799], [0.0, 2.907, 2.313], [-1.259, 0.727, 2.313], [-2.518, 2.907, 2.313], [-3.777, 0.727, 2.313], [0.002, 2.904, 3.858], [-1.252, 0.73, 3.854], [-2.515, 2.905, 3.855], [-3.769, 0.725, 3.854], [-2.512, 1.451, 4.365], [-3.773, 3.633, 4.371], [-1.258, 3.637, 4.368], [0.008, 1.452, 4.372], [-2.517, 1.453, 5.9], [-1.252, 3.636, 5.909], [-3.772, 3.633, 5.912], [-5.033, 1.451, 5.91], [-3.768, 2.175, 6.422], [-1.264, 2.177, 6.417], [-2.512, 4.362, 6.422], [0.006, 0.005, 6.426], [-3.774, 2.175, 7.967], [-5.039, 4.366, 7.964], [-1.268, 2.175, 7.962], [-2.52, 4.36, 7.975], [-5.04, 2.908, 8.434], [-3.77, 0.719, 8.502], [-1.272, 0.722, 8.501], [-2.52, 2.914, 8.507], [-0.01, 2.962, 9.784], [-2.512, 2.885, 9.896], [-3.743, 0.707, 9.911], [-1.294, 0.703, 9.91], [-5.038, 1.654, 11.116], [-2.52, 4.054, 11.442], [-5.039, 3.864, 12.532], [-3.664, 1.805, 13.051], [-1.377, 1.803, 13.051], [-3.72, 4.005, 14.473], [-1.324, 4.004, 14.473], [-2.522, 1.818, 15.232], [-0.004, 1.817, 15.251], [-2.522, 3.992, 16.673], [-5.04, 3.993, 16.742], [-3.78, 1.81, 17.481], [-1.265, 1.81, 17.481], [-3.783, 3.988, 18.905], [-1.262, 3.988, 18.905], [-2.522, 1.805, 19.643], [-0.005, 1.807, 19.713], [-2.522, 3.983, 21.136], [-5.04, 3.982, 21.155], [-3.841, 1.796, 21.912], [-1.204, 1.796, 21.912]]}}], "notes_on_the_results": {"notes": ["the search could add or remove atoms at the chemical potentials given, as if from a reservoir, and the interface energy includes what that gained; had the two crystals been their only source, with pure elements left over, the same cells would give −3.58 J/m², or less if those elements reacted in turn"]}, "run_times": ["structure search with the learned potential PET-MAD, 2 runs (104 to 114 atoms): 674 to 697 s each on 16 vCPUs (AMD EPYC, Intel Xeon).", "r²SCAN relaxation in our DFT code (114 atoms): 261 s on 16 vCPUs (Intel Xeon).", "r²SCAN single point in our DFT code (114 atoms): 814 s on 16 vCPUs (Intel Xeon)."]}